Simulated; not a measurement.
{"formula": "Na2SiO3", "space_group": "Cmc2_1", "property": "Bader charges", "method": {"name": "r²SCAN, with Bader's analysis of the density", "program": "our DFT code", "known_error": "In our tests on over 100 crystals, our DFT code's and VASP's mean charges of an element differed by 0.01 e in the median, and by about 0.3 e at most, in perchlorates, where our DFT code's match a calculation with all the electrons."}, "notes": ["A Bader charge is not an oxidation state: in a salt it's usually smaller, and in an alloy it also counts how the atoms share the space.", "Our own script averages the atoms' charges, and gives any maximum of the density on a bond between two like atoms of a non-metal or metalloid to those atoms.", "The remaining notes are on the crystal's structure and ground state.", "The gap in r²SCAN is typically 20 to 30% too narrow, by our tests."], "structure": {"cell": {"a": 10.514, "b": 6.064, "c": 4.795}, "sites": [["Na", "8b", 0.1654, 0.1616, 0], ["Si", "4a", 0, 0.3418, 0.4611], ["O", "4a", 0, 0.4138, 0.1223], ["O", "8b", 0.1299, 0.2116, 0.5179]], "relaxed_in": "r²SCAN", "starting_structure": "a measured one from the Crystallography Open Database"}, "values": {"mean_charges_e": {"Na": 0.88, "Si": 3.3, "O": -1.68}, "mean_basin_volumes_Å3": {"Na": 8.7, "Si": 2.9, "O": 18.7}}, "ground_state": {"method": "r²SCAN", "program": "our DFT code", "energy_above_hull_meV_per_atom": 0, "magnetic_order": "none"}, "run_times": {"this_property": ["Our DFT code, r²SCAN single point with Bader charges (12 atoms, 252 k-points): 29 s on 4 vCPUs (AMD EPYC)."]}}